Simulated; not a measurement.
{"material": "amorphous SiO₂/largely crystalline HfO₂ with an oxide layer of 75% Sc and 25% Ba", "family": "dipole layers between amorphous silica and largely crystalline hafnia", "design": {"dopant": "Ba", "codopant": "Sc", "share": 75}, "added_cations_1e14_per_cm2": {"Ba": 1.81, "Sc": 5.44}, "method": "Learned potentials made this structure. NEP89 quenched the two films, and PET-MAD relaxed them, and then, with every mass set to 25 u, melted the middle of the stack at 5000 K, held it at 3200 K for 4.5 ps, cooled it to 1400 K in 9 ps and then to 100 K, and relaxed it. r²SCAN at 500 eV (PAW, Γ point, dipole correction) then relaxed it for up to 12 steps, towards 0.12 eV/Å. Atoms tagged 0 stayed where the potentials put them, and those tagged 2 moved as one body. The undoped stacks' and crystalline oxides' values were calculated beforehand in the DFT code, with the same PAW files. A threshold shift is the vacuum step of a blank, which is the same stack with a layer of HfO₂, less this stack's.", "check_against_measurements": "This method missed its check: for six elements, differences between mean shifts were 0.32 V off, where 0.25 was allowed and predicting no change gives 0.44. That supports a large change's direction, and not its size. The other quantities are unchecked. No measured shift was compared for Ba. Measured with Sc alone, in other stacks: −0.05 V for a whole film of its oxide, with fixed charge taken out (Adachi et al., ECS Transactions 11(4), 157, 2007).", "limits": "There is no silicon channel, gate metal or fixed charge, and the layer was put at the interface by hand. The potentials have no explicit long-range electrostatics. PET-MAD's energies favour large dipoles more than r²SCAN's do, so it probably exaggerates differences between layers. The slab's free faces can set its gap. The melt's height is fixed by an assumed volume for each oxide, which the added thickness mostly repeats.", "note": "This is one small glass. Its step scatters from glass to glass by 0.6 to 1.2 V, depending on the layer, so only the mean of many is a prediction. A state's shares are as the DFT code divides it among the atoms, and another division would give other shares.", "zero_of_the_shifts": "The blank only adds HfO₂ to HfO₂, which should shift nothing, yet its vacuum step lies 0.26 ± 0.05 V from that of the stack with no layer, for an unknown cause. So the zero of these shifts is unsure by about that much, and those from the blank were mostly more negative than the measured ones.", "threshold_shift_of_all_cells_V": {"mean": -0.555, "standard_error": 0.081, "cells": 128, "mean_from_the_stack_with_no_layer": -0.291}, "r2SCAN": {"vacuum_step_hafnia_less_silica_eV": -2.319, "slab_gap_eV": 3.208, "highest_filled_state_shares": {"O": 0.94, "Si": 0.03, "Hf": 0.0, "Sc": 0.03, "Ba": 0.0}, "lowest_empty_state_shares": {"O": 0.4, "Si": 0.0, "Hf": 0.6, "Sc": 0.0, "Ba": 0.0}, "threshold_shift_V": 0.727, "largest_force_left_eV_per_angstrom": 0.092, "dopants": {"Ba": {"effective_coordination_number": 4.85, "oxygen_bond_angstrom": 2.782, "share_of_its_oxygens_on_Si": 0.8, "share_of_its_oxygens_on_Hf": 0.2}, "Sc": {"effective_coordination_number": 4.97, "oxygen_bond_angstrom": 2.067, "share_of_its_oxygens_on_Si": 0.64, "share_of_its_oxygens_on_Hf": 0.36}}, "Si_O_Si_bridges": 41, "oxygens_on_one_Si": 14, "O_O_bonds": 0}, "structure_from_the_learned_potentials": {"cell_angstrom": [10.5, 10.5, 29.0], "elements": "O O O Si O O Si O O Si Si Si O O Si Si O Si O Si O Si Si Si O O Si O Si O O O Si Si O O Si O O Si O O Si O O O O O O O O O O Si O Si Si O O Si O O O O O O O O Si O O O O O O O Hf Hf Hf Hf Hf Hf O Hf O Hf O O O O Hf O Hf O O O Hf O O Hf O O O O O O Hf Hf O O O O Hf Hf O O O O O O O O O O Hf O O O O O Hf Hf Hf Hf O Hf O Hf O O O O O Hf O Sc Sc Ba Sc O O O O Ba O Sc O O O O Sc Sc O", "tags": "1001000010000011101111011111001000101000010000101111001100011000011101012112222121111112122211222211221111112121212121112122212122112222121212211111111111111111111", "positions_angstrom": [[3.658, 9.366, 12.271], [1.394, 6.51, 7.457], [8.62, 4.161, 5.2], [1.332, 4.428, 11.917], [8.257, 10.079, 8.74], [5.277, 7.773, 5.672], [3.845, 8.242, 6.24], [9.301, 0.424, 6.638], [4.967, 8.318, 10.22], [4.896, 7.31, 8.95], [1.675, 0.043, 8.825], [8.517, 4.153, 8.328], [9.757, 8.275, 7.371], [2.667, 0.768, 7.788], [8.168, 9.454, 10.226], [7.173, 1.587, 10.779], [6.12, 1.946, 11.993], [6.628, 7.547, 6.526], [4.491, 5.892, 9.607], [2.144, 9.546, 11.618], [4.214, 2.26, 10.14], [10.042, 4.256, 15.436], [4.367, 3.67, 6.243], [4.777, 8.208, 11.832], [9.51, 9.766, 11.118], [10.443, 4.289, 11.188], [8.992, 6.54, 10.285], [2.562, 4.717, 10.885], [2.022, 5.938, 6.075], [6.277, 7.185, 8.092], [7.961, 7.858, 10.111], [3.202, 4.806, 6.108], [3.911, 0.792, 6.778], [8.727, 9.536, 7.289], [6.612, 2.345, 9.443], [3.847, 7.892, 7.844], [9.917, 10.185, 12.628], [3.892, 2.138, 5.82], [4.679, 3.568, 7.832], [0.535, 7.675, 8.178], [0.061, 2.708, 6.369], [8.6, 2.12, 11.091], [7.195, 4.681, 5.87], [7.486, 8.92, 6.458], [1.434, 8.998, 8.422], [0.747, 5.16, 5.358], [1.548, 8.092, 11.413], [3.81, 9.864, 5.997], [10.365, 6.988, 9.497], [7.023, 10.438, 10.841], [6.033, 8.45, 12.758], [3.839, 2.064, 12.959], [7.202, 4.192, 7.408], [10.064, 4.243, 6.019], [9.28, 3.988, 14.07], [4.006, 5.386, 11.06], [5.148, 2.332, 8.76], [7.341, 6.294, 5.809], [0.371, 0.977, 8.624], [4.66, 2.624, 11.696], [2.23, 0.023, 10.336], [2.702, 7.331, 5.485], [9.688, 4.899, 7.471], [8.979, 2.593, 8.444], [5.714, 4.137, 5.392], [1.339, 3.04, 12.803], [4.925, 4.244, 11.729], [8.333, 5.186, 9.604], [9.943, 1.676, 7.493], [4.097, 6.683, 12.12], [5.21, 1.019, 7.774], [1.132, 10.3, 12.694], [9.977, 0.87, 23.8], [4.722, 7.227, 15.127], [9.874, 2.506, 19.551], [1.228, 3.264, 21.784], [2.98, 4.681, 22.265], [1.228, 2.018, 23.372], [8.234, 7.263, 23.375], [8.228, 6.612, 19.775], [6.48, 4.682, 22.265], [8.069, 1.423, 19.931], [2.944, 0.113, 20.293], [9.875, 9.528, 18.331], [1.159, 5.048, 18.174], [2.87, 0.787, 17.19], [10.339, 9.072, 16.418], [8.239, 8.512, 21.793], [8.243, 0.394, 18.21], [1.229, 5.791, 21.985], [9.98, 9.927, 22.278], [1.231, 8.513, 21.792], [1.413, 6.391, 19.748], [4.821, 0.441, 18.105], [9.984, 8.559, 23.754], [2.979, 8.561, 23.748], [8.229, 2.016, 23.37], [2.977, 3.314, 23.74], [2.987, 5.129, 20.243], [4.593, 6.258, 19.592], [9.978, 3.312, 23.745], [4.728, 0.543, 21.981], [9.453, 0.991, 13.376], [2.501, 6.467, 16.367], [0.221, 7.668, 18.641], [1.051, 0.457, 18.145], [6.52, 9.577, 18.097], [4.073, 7.691, 16.911], [4.731, 5.795, 21.977], [1.495, 7.828, 14.519], [6.477, 3.312, 23.736], [5.448, 7.869, 18.465], [2.977, 9.929, 22.274], [9.812, 4.18, 18.409], [2.984, 6.118, 23.793], [6.482, 5.791, 20.231], [8.231, 0.539, 21.986], [9.978, 5.469, 20.227], [3.513, 2.534, 16.422], [2.91, 2.23, 19.036], [2.979, 0.873, 23.796], [8.155, 8.375, 18.764], [1.227, 0.541, 21.987], [4.726, 3.269, 21.782], [6.479, 9.93, 22.274], [6.436, 2.44, 19.659], [6.481, 6.119, 23.792], [6.452, 10.428, 20.184], [8.235, 3.264, 21.784], [8.232, 5.792, 21.981], [2.902, 4.426, 16.792], [4.704, 1.367, 19.861], [4.728, 2.019, 23.366], [4.732, 7.265, 23.372], [9.98, 6.117, 23.798], [9.981, 4.678, 22.27], [9.194, 6.558, 11.889], [1.231, 7.264, 23.376], [6.422, 9.3, 16.198], [6.482, 8.561, 23.745], [10.056, 10.407, 20.207], [4.73, 8.517, 21.789], [6.477, 0.872, 23.794], [1.299, 1.32, 19.938], [1.138, 3.852, 15.616], [0.962, 9.697, 14.857], [3.084, 6.38, 14.249], [7.423, 7.261, 14.548], [0.624, 7.161, 16.513], [9.38, 3.428, 16.682], [2.007, 0.853, 15.295], [3.485, 4.55, 14.862], [8.329, 5.457, 18.256], [5.55, 0.147, 14.01], [2.964, 7.426, 19.058], [2.506, 2.662, 14.391], [1.512, 5.641, 13.015], [3.103, 9.362, 16.607], [9.737, 8.894, 13.616], [4.393, 5.396, 17.836], [0.341, 7.26, 12.727], [9.701, 2.882, 12.49], [9.886, 5.889, 15.748]]}, "structure_after_r2SCAN": {"cell_angstrom": [10.5, 10.5, 29.0], "elements": "O O O Si O O Si O O Si Si Si O O Si Si O Si O Si O Si Si Si O O Si O Si O O O Si Si O O Si O O Si O O Si O O O O O O O O O O Si O Si Si O O Si O O O O O O O O Si O O O O O O O Hf Hf Hf Hf Hf Hf O Hf O Hf O O O O Hf O Hf O O O Hf O O Hf O O O O O O Hf Hf O O O O Hf Hf O O O O O O O O O O Hf O O O O O Hf Hf Hf Hf O Hf O Hf O O O O O Hf O Sc Sc Ba Sc O O O O Ba O Sc O O O O Sc Sc O", "tags": "1001000010000011101111011111001000101000010000101111001100011000011101012112222121111112122211222211221111112121212121112122212122112222121212211111111111111111111", "positions_angstrom": [[3.702, 9.354, 12.275], [1.394, 6.51, 7.457], [8.62, 4.161, 5.2], [1.356, 4.4, 11.834], [8.257, 10.079, 8.74], [5.277, 7.773, 5.672], [3.845, 8.242, 6.24], [9.301, 0.424, 6.638], [4.95, 8.33, 10.202], [4.896, 7.31, 8.95], [1.675, 0.043, 8.825], [8.517, 4.153, 8.328], [9.757, 8.275, 7.371], [2.667, 0.768, 7.788], [8.184, 9.457, 10.223], [7.217, 1.592, 10.74], [6.219, 2.015, 11.977], [6.628, 7.547, 6.526], [4.538, 5.874, 9.589], [2.192, 9.553, 11.605], [4.248, 2.265, 10.158], [10.038, 4.296, 15.287], [4.367, 3.67, 6.243], [4.787, 8.181, 11.809], [9.557, 9.77, 11.062], [10.468, 4.273, 11.102], [8.979, 6.538, 10.256], [2.608, 4.669, 10.831], [2.022, 5.938, 6.075], [6.277, 7.185, 8.092], [7.959, 7.862, 10.12], [3.202, 4.806, 6.108], [3.911, 0.792, 6.778], [8.727, 9.536, 7.289], [6.625, 2.339, 9.42], [3.847, 7.892, 7.844], [9.962, 10.179, 12.578], [3.892, 2.138, 5.82], [4.679, 3.568, 7.832], [0.535, 7.675, 8.178], [0.061, 2.708, 6.369], [8.666, 2.093, 10.997], [7.195, 4.681, 5.87], [7.486, 8.92, 6.458], [1.434, 8.998, 8.422], [0.747, 5.16, 5.358], [1.586, 8.102, 11.39], [3.81, 9.864, 5.997], [10.364, 6.988, 9.506], [7.049, 10.444, 10.871], [6.098, 8.34, 12.675], [3.931, 2.036, 12.956], [7.202, 4.192, 7.408], [10.064, 4.243, 6.019], [9.207, 4.027, 13.939], [4.029, 5.368, 11.026], [5.148, 2.332, 8.76], [7.341, 6.294, 5.809], [0.371, 0.977, 8.624], [4.726, 2.629, 11.698], [2.266, 0.028, 10.324], [2.702, 7.331, 5.485], [9.688, 4.899, 7.471], [8.979, 2.593, 8.444], [5.714, 4.137, 5.392], [1.374, 3.01, 12.711], [4.974, 4.262, 11.738], [8.307, 5.185, 9.602], [9.943, 1.676, 7.493], [4.09, 6.667, 12.074], [5.21, 1.019, 7.774], [1.174, 10.316, 12.666], [9.849, 0.932, 23.704], [4.747, 7.132, 14.943], [9.751, 2.528, 19.418], [1.1, 3.326, 21.688], [2.852, 4.743, 22.169], [1.1, 2.08, 23.276], [8.105, 7.325, 23.279], [8.082, 6.573, 19.645], [6.352, 4.744, 22.169], [7.983, 1.408, 19.799], [2.815, 0.129, 20.205], [9.792, 9.513, 18.202], [1.061, 5.103, 18.032], [2.784, 0.741, 17.086], [10.318, 9.079, 16.326], [8.111, 8.574, 21.696], [8.104, 0.36, 18.083], [1.101, 5.853, 21.889], [9.852, 9.989, 22.182], [1.103, 8.575, 21.696], [1.32, 6.42, 19.657], [4.667, 0.433, 18.077], [9.856, 8.621, 23.658], [2.851, 8.623, 23.652], [8.101, 2.078, 23.274], [2.849, 3.376, 23.644], [2.85, 5.106, 20.14], [4.475, 6.23, 19.478], [9.85, 3.374, 23.649], [4.6, 0.605, 21.885], [9.463, 0.984, 13.312], [2.538, 6.503, 16.261], [0.16, 7.698, 18.534], [0.969, 0.459, 18.057], [6.389, 9.554, 18.135], [4.212, 7.806, 16.685], [4.603, 5.857, 21.881], [1.483, 7.79, 14.41], [6.349, 3.374, 23.64], [5.374, 7.841, 18.482], [2.849, 9.991, 22.178], [9.732, 4.21, 18.282], [2.856, 6.18, 23.697], [6.368, 5.706, 20.139], [8.103, 0.601, 21.89], [9.843, 5.48, 20.113], [3.408, 2.534, 16.42], [2.794, 2.286, 19.025], [2.851, 0.935, 23.7], [8.07, 8.348, 18.651], [1.099, 0.603, 21.891], [4.598, 3.331, 21.686], [6.351, 9.992, 22.177], [6.338, 2.41, 19.563], [6.353, 6.181, 23.696], [6.339, 10.414, 20.105], [8.107, 3.326, 21.688], [8.104, 5.854, 21.885], [2.861, 4.455, 16.694], [4.556, 1.422, 19.78], [4.6, 2.081, 23.27], [4.604, 7.327, 23.275], [9.852, 6.179, 23.701], [9.853, 4.741, 22.174], [9.149, 6.505, 11.874], [1.103, 7.326, 23.28], [5.819, 9.234, 16.293], [6.354, 8.623, 23.649], [9.91, 10.44, 20.1], [4.602, 8.579, 21.693], [6.349, 0.934, 23.698], [1.185, 1.342, 19.833], [1.121, 3.899, 15.445], [1.011, 9.67, 14.809], [3.055, 6.35, 14.182], [7.399, 6.444, 13.927], [0.641, 7.167, 16.411], [9.376, 3.469, 16.536], [1.95, 0.882, 15.221], [3.512, 4.51, 14.793], [8.215, 5.443, 18.121], [5.802, 0.067, 13.898], [2.876, 7.439, 19.068], [2.54, 2.649, 14.328], [1.506, 5.616, 12.924], [2.906, 9.303, 16.446], [9.776, 8.883, 13.534], [4.362, 5.391, 17.727], [0.356, 7.259, 12.675], [9.746, 2.852, 12.398], [9.876, 5.925, 15.568]]}, "run_times": ["melt and quench of 2 cells with the learned potential PET-MAD, 64 runs (163 atoms): 2,089 to 5,390 s each on 4 vCPUs (AMD EPYC, Intel Xeon).", "r²SCAN relaxation, 128 runs (163 atoms): 116 to 1,160 s each on 16 vCPUs (AMD EPYC, Intel Xeon).", "HSE06 single point, 4 runs (163 atoms): 442 to 1,558 s each on 16 vCPUs (AMD EPYC, Intel Xeon)."]}